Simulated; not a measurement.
{"formula": "Cd2Sn2SbP3", "space_group": "C2", "property": "point defect", "of": {"defect": "Sn on Cd's site"}, "method": {"name": "r²SCAN+rVV10 supercell at one k-point, searched from several starting structures in PBEsol, corrected for its size, and set against HSE06's band edges", "program": "VASP 6.6.1, with our DFT code for the band edges and the permittivity, and pydefect 0.10.1 for the correction"}, "notes": ["Charges from +2 to 0 were calculated, in a supercell of 48 atoms whose images lie 11.3 Å apart. There, at one mean-value k-point, away from Γ, VASP relaxed eleven defect structures with PBEsol, and then, with r²SCAN+rVV10, the best at each charge that the defect held. A relaxation stops, often at its first step in the second functional, once it is predicted to gain under 4 meV more in the first or 8 meV in the second, and that gain is counted. One that runs out of steps may have up to 50 meV left. The size correction (after Kumagai and Oba) uses a static permittivity of 13.3 to 14.7 by axis, from our DFT code's perturbation theory with r²SCAN. That functional gives this crystal a direct gap of only 0.48 eV, so the permittivity is a rough one, from a coarse k-mesh that avoids the points of high symmetry."], "caution": "Some of these results are doubtful; see the notes after them.", "structure": {"cell": {"a": 13.273, "b": 6.029, "c": 6.097, "beta": 116.65}, "sites": [["Cd", "4c", 0.1358, 0, 0.8632], ["Sn", "4c", 0.1286, 0.5332, 0.3909], ["Sb", "2a", 0, 0.2603, 0], ["P", "2b", 0, 0.7672, 0.5], ["P", "4c", 0.2505, 0.2739, 0.7393]], "relaxed_in": "r²SCAN+rVV10", "starting_structure": "a calculated one from the Open Quantum Materials Database"}, "values": {"host_band_gap_eV": 0.8, "stable_charges": [2, 1, 0], "further_charges_may_be_stable": true, "transition_levels": [{"charges": "+2/+1", "above_valence_band_eV": 0.66, "below_conduction_band_eV": 0.14}, {"charges": "+1/0", "above_valence_band_eV": 0.74, "below_conduction_band_eV": 0.06}], "formation_energy_with_fermi_level_at_valence_band_top_eV": {"+2": -0.22, "+1": 0.44, "0": 1.18}, "formation_energy_with_fermi_level_in_mid_gap_eV": 0.58, "growth_for_these_energies": {"favours_the_defect": "most", "chemical_potentials_from_elements_at_0_K_eV": {"Sn": 0.0, "Cd": -0.18}, "in_equilibrium_with": ["the phases into which the crystal would decompose, in its place", "solid CdSnSb₂ from the Materials Project", "solid SnSb from the Materials Project"]}, "opposite_growth": {"chemical_potentials_from_elements_at_0_K_eV": {"Sn": 0.0, "Cd": -0.11}, "in_equilibrium_with": ["the phases into which the crystal would decompose, in its place", "solid CdSnSb₂ from the Materials Project", "solid CdSb from the Materials Project"], "adds_to_formation_energy_eV": 0.07}, "unpaired_electrons": {"+2": 0, "+1": 1, "0": 0}}, "ground_state": {"method": "r²SCAN+rVV10", "program": "our DFT code", "energy_above_hull_meV_per_atom": 25, "magnetic_order": "none"}, "notes_on_the_results": {"notes": ["Aligned by the mean electrostatic potential, HSE06's valence-band top lies 0.21 eV below r²SCAN+rVV10's, and its conduction-band bottom 0.14 eV above r²SCAN+rVV10's, whose gap is 0.45 eV with the supercell's settings. These values leave out spin–orbit coupling, which narrows the ground state's gap by 0.05 eV. Unless it is said below, a deep level stays put while those edges move, so its depth changes by that edge's shift.", "At a charge of +2, it has 3 P at 2.55 to 2.59 Å and 1 Sb at 2.78 Å, where Cd had 3 P at 2.56 to 2.59 Å and 1 Sb at 2.78 Å. At a charge of +1, with one unpaired electron and 59% of the atoms' spin on one Sn and two P, it has 3 P at 2.62 to 2.66 Å and 1 Sb at 2.86 Å, where Cd had 3 P at 2.56 to 2.59 Å and 1 Sb at 2.78 Å. At a charge of 0, it has 3 P at 2.67 to 2.73 Å and 1 Sb at 2.98 Å, where Cd had 3 P at 2.56 to 2.59 Å and 1 Sb at 2.78 Å, and lies 0.5 Å off the site.", "These energies put the crystal 25 meV per atom above its competing phases of other formulas, which is within the functional's error, so it is taken as level with them, which narrows the chemical potentials' range or fixes them.", "No run was made at a negative charge, since the search stops where PBEsol shows no level of the defect's own for more electrons, so such a state isn't ruled out.", "With the Fermi level less than 0.11 eV above the valence-band top its energy is below zero, so it would form until it had pushed the Fermi level back.", "The charge +1 is stable by only 0.04 eV, which is within this method's error, so it may not be stable at all. Only the nearest neighbours are listed, so longer bonds may be left out.", "The remaining notes are on the crystal's structure and ground state.", "In r²SCAN+rVV10, a gap as narrow as this crystal's is often half the real one, or less."], "on_the_method": {"known_error": "This sort of defect wasn't checked systematically, but donors' levels deeper than 0.1 eV were 0.4 eV from measured ones on average, and anion vacancies' 0.6 eV; formation energies were 0.5 eV off for Schottky and Frenkel pairs, nearly all in halides, and a like calculation of neutral oxygen vacancies was 0.8 eV off."}}, "run_times": {"this_property": ["Our DFT code, r²SCAN single point, 2 runs (8 atoms): 21 s (50 k-points) and 29 s (200 k-points) on 4 vCPUs.", "Our DFT code, r²SCAN single point with band energies, 2 runs (8 atoms, 120 k-points): 11 s (bands at 5 k-points) and 71 s (bands at 180 k-points) on 4 vCPUs.", "Our DFT code, HSE06 single point with band energies (8 atoms, 75 k-points, bands at 1 k-point): 83 s on 16 vCPUs (AMD EPYC).", "Our DFT code, r²SCAN single point with band energies (8 atoms, 5×5×5 k-mesh, bands at 4 k-points): 10 s on 4 vCPUs (AMD EPYC 9R45).", "Our DFT code, r²SCAN DFPT permittivity and Born charges with their ground state (8 atoms, 48 k-points): 8.2 min on 4 vCPUs (Intel Xeon Platinum 8488C).", "Our DFT code, r²SCAN DFPT Γ-point phonons with their ground state (8 atoms, 48 k-points): 40 min on 4 vCPUs (Intel Xeon 6975P-C).", "pydefect, finite-size charge corrections, 8 runs: 2 to 3 s each on 4 vCPUs, summing to 17 s.", "Its runs, timed or not, include those on the perfect crystal, and any on an element, but not those behind its hull of competing phases."]}}